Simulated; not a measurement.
{"formula": "Rb2WBr6", "space_group": "C2/m", "property": "effective masses", "method": {"name": "r²SCAN+U+rVV10 without spin–orbit coupling or phonons, as the bare bands' conductivity masses, averaged over each edge's carriers at 300 K", "program": "The DFT code and BoltzTraP2 26.3.1"}, "notes": ["A carrier's mass is the harmonic mean over directions.", "The distance to the next band is the least at one k-point, among the states within 0.1 eV of the edge.", "Spin–orbit coupling on its heavy atoms can change the masses markedly.", "The moments are held in their order, which a real crystal may have lost at 300 K. Another order, even of nearly the same energy, can halve or double a heavy mass.", "These masses can depend strongly on the U, and with the same U two codes differed by a quarter in one of our tests. Real carriers in such a crystal may hop as small polarons, which are left out.", "The remaining notes are on the crystal's structure and ground state.", "The magnetic orders were compared without spin–orbit coupling, which is strong on W, and can change which is lowest.", "r²SCAN+U+rVV10 can choose the wrong magnetic order, or give one to a crystal that really has none.", "With a U, an order of the d orbitals can distort a crystal far more than it really does."], "caution": "Some of these results are doubtful; see the notes after them.", "values": {"electron_mass_mₑ": 4.4, "electron_masses_by_direction_mₑ": {"along b": 2.6, "at 3° from c": 4.0, "at 3° from the normal to the bc plane": 25}, "electron_density_of_states_mass_mₑ": 3.5, "effective_density_of_conduction_states_at_300_K_per_cm3": 1.6e+20, "distance_to_the_next_conduction_band_of_its_spin_eV": 0.99, "hole_mass_mₑ": 3.4, "hole_masses_by_direction_mₑ": {"along b": 2.1, "at 2° from c": 3.0, "at 2° from the normal to the bc plane": 11}, "hole_density_of_states_mass_mₑ": 2.9, "effective_density_of_valence_states_at_300_K_per_cm3": 1.2e+20, "distance_to_the_next_valence_band_of_its_spin_eV": 0.1}, "structure": {"cell": {"a": 12.842, "b": 7.371, "c": 7.375, "beta": 124.73}, "sites": [["Rb", "4i", 0.2499, 0, 0.7493], ["W", "2a", 0, 0, 0], ["Br", "4i", 0.2426, 0, 0.2425], ["Br", "8j", 0.0002, 0.2444, 0.7558]], "relaxed_in": "r²SCAN+U+rVV10 (U = 3 eV on W)", "starting_structure": "a measured one from the Crystallography Open Database"}, "ground_state": {"method": "r²SCAN+U+rVV10", "program": "dft", "energy_above_hull_meV_per_atom": 0, "magnetic_order": "antiferromagnetic"}, "notes_on_the_results": {"notes": ["The magnetic cell is twice as large as the crystal's primitive cell. That folds the bands, so the next band can be the same one, brought from another wavevector.", "The remaining notes are on the crystal's structure and ground state.", "The crystal's structure is within 0.1 Å of space group Fm-3m.", "The crystal's relaxation began in space group Fm-3m with 9 atoms in the primitive cell, and didn't keep that symmetry.", "The gap in r²SCAN+U+rVV10 may be too narrow, but a U on Mo or W can also open a gap in a crystal that is really a metal."], "on_the_method": {"known_error": "We have no test on magnets or on bands as narrow as its electrons' and holes', whose masses depend strongly on the functional and the U, and whose real carriers often hop as small polarons."}}, "run_times": {"this_property": ["r²SCAN+U+rVV10 single point with band energies, 5 runs (18 atoms, 64 k-points, spin-polarised): from 21 s (bands at 33 k-points) to 70 s (bands at 320 k-points) on 16 vCPUs (AMD EPYC), summing to 4.2 min.", "BoltzTraP2, band interpolation and Boltzmann transport (18 atoms, 14 bands, 312 irreducible k-points): 5 s on 4 vCPUs (AMD EPYC).", "Together these used 67 vCPU-minutes."]}}